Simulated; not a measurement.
{"material": "amorphous SiO₂/largely crystalline HfO₂ with an oxide layer of Y, at 10.9×10¹⁴ cations/cm²", "family": "thinner and thicker dipole layers between amorphous silica and largely crystalline hafnia", "design": {"dopant": "Y", "codopant": null, "share": 50, "cations": 12}, "added_cations_1e14_per_cm2": {"Y": 10.88}, "method": "Learned potentials made this structure. NEP89 quenched the two films, and PET-MAD relaxed them, and then, with every mass set to 25 u, melted the middle of the stack at 5000 K, held it at 3200 K for 4.5 ps, cooled it to 1400 K in 9 ps and then to 100 K, and relaxed it. r²SCAN at 500 eV (PAW, Γ point, dipole correction) then relaxed it for up to 12 steps, towards 0.12 eV/Å. Atoms tagged 0 stayed where the potentials put them, and those tagged 2 moved as one body. The undoped stacks' and crystalline oxides' values were calculated beforehand in the DFT code, with the same PAW files. A threshold shift is the vacuum step of a blank, which is the same stack with a layer of HfO₂, less this stack's. The blank's layer has as many cations as this one. What HSE06 adds to the blank is taken from a blank with eight. No cell was tested for whether bonds still join the silica to the hafnia.", "check_against_measurements": "At this dose the method failed its check. With La, Al and Y, mean shifts from the blank were 0.37 V off, where predicting no shift gives 0.29, though the three came out in the measured order. From the stack with no layer, which wasn't the check's zero, they were 0.20 V off. The measured values were interpolated or scaled from other doses, and the other elements and quantities are unchecked at this one. Measured with Y alone, in other stacks: −0.14 V for 0.1 nm of its oxide, and −0.22 V for 0.7 nm (Zheng et al., IEEE Transactions on Electron Devices, 2022).", "limits": "There is no silicon channel, gate metal or fixed charge, and the layer was put at the interface by hand. The potentials have no explicit long-range electrostatics. PET-MAD's energies favour large dipoles more than r²SCAN's do, so it probably exaggerates differences between layers. The slab's free faces can set its gap. The melt's height is fixed by an assumed volume for each oxide, which the added thickness mostly repeats.", "note": "This is one small glass. Its step scatters from glass to glass by 0.6 to 1.2 V, depending on the layer, so only the mean of many is a prediction. A state's shares are as the DFT code divides it among the atoms, and another division would give other shares.", "zero_of_the_shifts": "The blank only adds HfO₂ to HfO₂, which should shift nothing, yet its vacuum step lies 0.41 ± 0.05 V from that of the stack with no layer, for an unknown cause. So the zero of these shifts is unsure by about that much, and those from the blank were mostly more negative than the measured ones.", "threshold_shift_of_all_cells_V": {"mean": -0.667, "standard_error": 0.079, "cells": 128, "mean_from_the_stack_with_no_layer": -0.257}, "r2SCAN": {"vacuum_step_hafnia_less_silica_eV": -0.852, "slab_gap_eV": 4.493, "highest_filled_state_shares": {"O": 0.95, "Si": 0.02, "Hf": 0.0, "Y": 0.02}, "lowest_empty_state_shares": {"O": 0.41, "Si": 0.0, "Hf": 0.57, "Y": 0.02}, "threshold_shift_V": -0.26, "largest_force_left_eV_per_angstrom": 0.399, "dopants": {"Y": {"effective_coordination_number": 5.57, "oxygen_bond_angstrom": 2.272, "share_of_its_oxygens_on_Si": 0.46, "share_of_its_oxygens_on_Hf": 0.37}}, "Si_O_Si_bridges": 41, "oxygens_on_one_Si": 14, "O_O_bonds": 0}, "structure_from_the_learned_potentials": {"cell_angstrom": [10.5, 10.5, 31.0], "elements": "O O O Si O Si Si Si O O O O O O Si O Si Si O O O O O O Si O Si O O Si Si Si O Si O O O Si Si O O O O O O O O Si O O O Si O Si O O O O O O Si O Si O Si O Si O Si O Si O O O O O O O Hf O O O O O O Hf Hf Hf O Hf O Hf O O Hf O O O O O O O O O O Hf O O Hf O O O O Hf O Hf Hf O O O O Hf O Hf O O Hf O O O Hf Hf O O Hf Hf Hf Hf O Hf Hf O O Hf Y Y O O O O O O O O O Y Y Y Y Y O O O Y O Y O Y O Y O O Y O", "tags": "101000111111111001111000110001010101111100111011101011100000001001110000112112112122122211111222121211211222112211112222212112211111212222212221111111111111111111111111111111", "positions_angstrom": [[5.518, 7.643, 11.831], [4.009, 0.845, 6.023], [3.709, 2.618, 13.462], [4.506, 9.771, 6.138], [3.148, 3.468, 6.491], [2.521, 4.906, 7.087], [2.967, 4.992, 10.0], [9.131, 2.986, 9.547], [6.023, 3.456, 12.296], [9.765, 5.724, 11.615], [7.476, 9.268, 12.371], [1.476, 10.474, 12.202], [1.46, 5.36, 10.378], [8.667, 4.229, 13.324], [6.523, 3.306, 16.213], [4.399, 2.02, 8.383], [7.486, 9.611, 6.33], [4.393, 2.554, 9.881], [7.383, 3.804, 17.571], [4.642, 1.568, 11.146], [7.691, 6.775, 13.137], [7.993, 0.663, 6.188], [10.472, 0.589, 6.573], [8.596, 8.468, 5.915], [7.646, 9.898, 10.86], [6.709, 5.659, 10.757], [9.773, 7.464, 6.471], [3.448, 8.718, 5.427], [9.188, 4.302, 8.601], [5.005, 2.143, 12.65], [3.411, 1.947, 7.086], [6.65, 8.015, 12.946], [0.634, 7.739, 5.582], [10.46, 7.699, 14.757], [2.069, 1.305, 7.744], [2.452, 7.996, 12.491], [0.105, 8.626, 13.413], [8.957, 5.772, 13.036], [0.409, 4.572, 11.345], [7.966, 3.313, 10.653], [2.666, 6.396, 6.379], [0.243, 10.16, 8.968], [8.656, 8.91, 10.031], [3.077, 3.392, 10.339], [1.044, 4.02, 12.714], [9.349, 5.873, 6.398], [6.177, 9.798, 10.073], [1.174, 8.891, 12.128], [0.567, 8.314, 10.702], [8.902, 1.745, 8.467], [5.586, 3.626, 9.71], [9.834, 4.478, 7.112], [4.074, 5.891, 10.736], [6.573, 4.076, 10.868], [10.427, 3.157, 10.544], [1.863, 9.152, 7.267], [10.144, 7.732, 8.048], [6.03, 9.548, 5.557], [9.42, 3.087, 6.307], [0.948, 4.583, 7.261], [9.185, 1.55, 6.866], [3.348, 5.159, 8.444], [5.463, 6.695, 10.537], [7.209, 9.273, 7.892], [2.166, 7.961, 6.153], [5.781, 8.432, 14.244], [10.144, 8.716, 9.431], [8.193, 0.855, 11.148], [1.078, 0.036, 7.629], [4.611, 9.432, 7.736], [5.838, 8.989, 8.69], [5.655, 7.423, 9.079], [2.972, 4.126, 21.051], [0.31, 9.375, 20.073], [1.664, 4.236, 25.52], [5.991, 1.97, 19.672], [8.307, 0.594, 21.735], [4.103, 0.727, 25.57], [9.756, 0.751, 20.296], [8.526, 5.681, 20.125], [1.699, 2.489, 23.564], [0.837, 2.043, 19.729], [1.663, 0.736, 25.517], [6.916, 7.73, 25.521], [0.534, 0.68, 21.946], [5.541, 4.23, 24.047], [0.292, 4.233, 24.045], [8.209, 5.979, 25.145], [0.548, 4.231, 21.965], [7.061, 2.352, 21.335], [8.59, 2.428, 20.005], [1.91, 5.747, 21.475], [5.705, 6.391, 19.583], [4.106, 4.229, 25.571], [5.54, 0.728, 24.048], [9.354, 0.732, 25.573], [3.501, 1.021, 18.209], [1.701, 9.481, 23.563], [5.428, 4.422, 15.9], [9.356, 4.231, 25.571], [3.613, 9.811, 15.65], [0.573, 7.686, 21.959], [9.672, 2.484, 23.755], [3.088, 9.535, 19.748], [8.39, 10.203, 19.154], [8.207, 9.479, 25.146], [9.677, 9.484, 23.757], [4.424, 2.479, 23.758], [7.037, 9.548, 21.463], [3.025, 0.947, 21.41], [6.951, 5.982, 23.562], [9.675, 5.981, 23.752], [5.716, 7.761, 21.873], [4.445, 0.734, 20.022], [5.637, 9.545, 19.953], [8.58, 5.383, 18.089], [8.206, 2.481, 25.148], [4.426, 9.478, 23.755], [6.952, 9.475, 23.564], [6.915, 4.233, 25.518], [1.665, 7.73, 25.514], [2.928, 9.712, 17.505], [1.702, 5.978, 23.559], [9.916, 7.47, 20.24], [0.986, 6.177, 19.77], [4.426, 5.979, 23.755], [0.29, 0.734, 24.048], [5.735, 0.757, 21.915], [5.749, 8.745, 17.12], [6.309, 4.23, 21.754], [1.817, 9.46, 21.413], [1.757, 2.592, 21.439], [9.357, 7.729, 25.567], [1.53, 2.697, 15.281], [0.292, 7.73, 24.043], [5.544, 7.728, 24.048], [2.956, 5.978, 25.143], [2.956, 2.48, 25.146], [4.106, 7.728, 25.571], [6.881, 6.101, 21.249], [2.957, 9.477, 25.145], [6.949, 2.479, 23.565], [6.912, 0.73, 25.518], [4.408, 7.89, 19.993], [8.013, 2.129, 12.919], [3.347, 4.121, 15.245], [5.846, 1.882, 16.649], [7.389, 6.494, 17.042], [9.813, 1.994, 16.99], [9.608, 7.315, 18.286], [3.698, 6.254, 15.412], [1.2, 10.454, 17.102], [1.35, 7.545, 15.59], [10.186, 4.884, 17.059], [5.963, 1.167, 13.499], [5.788, 10.415, 15.501], [5.213, 6.56, 17.002], [3.442, 8.036, 14.307], [1.482, 6.203, 17.51], [9.866, 3.606, 15.214], [7.87, 0.044, 16.324], [7.687, 2.921, 15.172], [3.363, 7.556, 18.146], [1.518, 1.925, 13.094], [9.95, 6.186, 14.305], [1.483, 2.292, 17.573], [2.499, 4.326, 17.275], [9.967, 0.217, 15.652], [8.205, 7.922, 21.25], [7.724, 1.592, 18.004], [9.398, 8.508, 15.664], [9.9, 1.613, 13.945], [7.963, 8.629, 17.406], [3.03, 7.544, 21.37]]}, "structure_after_r2SCAN": {"cell_angstrom": [10.5, 10.5, 31.0], "elements": "O O O Si O Si Si Si O O O O O O Si O Si Si O O O O O O Si O Si O O Si Si Si O Si O O O Si Si O O O O O O O O Si O O O Si O Si O O O O O O Si O Si O Si O Si O Si O Si O O O O O O O Hf O O O O O O Hf Hf Hf O Hf O Hf O O Hf O O O O O O O O O O Hf O O Hf O O O O Hf O Hf Hf O O O O Hf O Hf O O Hf O O O Hf Hf O O Hf Hf Hf Hf O Hf Hf O O Hf Y Y O O O O O O O O O Y Y Y Y Y O O O Y O Y O Y O Y O O Y O", "tags": "101000111111111001111000110001010101111100111011101011100000001001110000112112112122122211111222121211211222112211112222212112211111212222212221111111111111111111111111111111", "positions_angstrom": [[5.598, 7.519, 11.853], [4.009, 0.845, 6.023], [3.956, 2.419, 13.353], [4.506, 9.771, 6.138], [3.148, 3.468, 6.491], [2.521, 4.906, 7.087], [3.066, 4.934, 10.004], [9.215, 2.968, 9.512], [6.181, 3.396, 12.246], [9.825, 5.604, 11.464], [7.505, 9.156, 12.392], [1.752, 10.43, 11.898], [1.571, 5.308, 10.383], [8.858, 4.174, 13.308], [6.948, 3.306, 15.905], [4.399, 2.02, 8.383], [7.486, 9.611, 6.33], [4.526, 2.518, 9.867], [7.755, 3.758, 17.291], [4.842, 1.473, 11.054], [7.844, 6.635, 13.043], [7.993, 0.663, 6.188], [10.472, 0.589, 6.573], [8.596, 8.468, 5.915], [7.669, 9.798, 10.871], [6.822, 5.619, 10.663], [9.773, 7.464, 6.471], [3.448, 8.718, 5.427], [9.188, 4.302, 8.601], [5.266, 2.012, 12.543], [3.411, 1.947, 7.086], [6.777, 7.83, 12.935], [0.634, 7.739, 5.582], [10.754, 7.667, 14.589], [2.069, 1.305, 7.744], [2.641, 7.914, 12.218], [0.431, 8.716, 13.331], [9.138, 5.694, 12.937], [0.498, 4.484, 11.272], [8.107, 3.266, 10.665], [2.666, 6.396, 6.379], [0.243, 10.16, 8.968], [8.671, 8.807, 10.041], [3.22, 3.345, 10.385], [1.095, 3.928, 12.655], [9.349, 5.873, 6.398], [6.195, 9.732, 10.101], [1.389, 8.872, 11.944], [0.626, 8.256, 10.627], [8.902, 1.745, 8.467], [5.734, 3.564, 9.66], [9.834, 4.478, 7.112], [4.196, 5.792, 10.74], [6.708, 4.036, 10.826], [10.564, 3.091, 10.426], [1.863, 9.152, 7.267], [10.144, 7.732, 8.048], [6.03, 9.548, 5.557], [9.42, 3.087, 6.307], [0.948, 4.583, 7.261], [9.185, 1.55, 6.866], [3.348, 5.159, 8.444], [5.551, 6.635, 10.505], [7.209, 9.273, 7.892], [2.166, 7.961, 6.153], [5.953, 8.017, 14.312], [10.157, 8.7, 9.415], [8.247, 0.745, 11.098], [1.078, 0.036, 7.629], [4.611, 9.432, 7.736], [5.838, 8.989, 8.69], [5.655, 7.423, 9.079], [3.501, 3.909, 20.655], [0.77, 9.171, 19.731], [2.222, 4.009, 25.143], [6.448, 1.772, 19.292], [8.834, 0.426, 21.466], [4.66, 0.5, 25.193], [10.224, 0.552, 20.012], [9.068, 5.456, 19.783], [2.257, 2.262, 23.186], [1.296, 1.834, 19.426], [2.22, 0.509, 25.14], [7.473, 7.503, 25.144], [1.078, 0.45, 21.586], [6.098, 4.003, 23.67], [0.85, 4.005, 23.668], [8.766, 5.752, 24.768], [1.085, 4.015, 21.589], [7.526, 2.145, 20.986], [9.057, 2.237, 19.674], [2.445, 5.525, 21.08], [6.295, 6.199, 19.236], [4.663, 4.002, 25.194], [6.098, 0.501, 23.671], [9.911, 0.505, 25.196], [3.967, 0.708, 17.784], [2.259, 9.253, 23.186], [6.024, 4.503, 15.424], [9.914, 4.004, 25.193], [3.905, 9.517, 15.35], [1.13, 7.46, 21.581], [10.23, 2.256, 23.378], [3.558, 9.277, 19.385], [8.729, 10.019, 19.001], [8.764, 9.252, 24.769], [10.234, 9.257, 23.38], [4.981, 2.252, 23.38], [7.586, 9.352, 21.057], [3.556, 0.74, 20.996], [7.508, 5.754, 23.184], [10.232, 5.754, 23.374], [6.255, 7.554, 21.507], [4.95, 0.478, 19.618], [6.12, 9.306, 19.611], [9.001, 5.349, 17.734], [8.763, 2.254, 24.77], [4.983, 9.251, 23.378], [7.509, 9.248, 23.187], [7.473, 4.006, 25.14], [2.222, 7.502, 25.137], [3.233, 9.43, 17.211], [2.259, 5.75, 23.181], [10.422, 7.221, 19.902], [1.506, 5.975, 19.365], [4.983, 5.751, 23.377], [0.847, 0.507, 23.67], [6.255, 0.528, 21.525], [6.089, 8.756, 16.94], [6.803, 4.016, 21.412], [2.308, 9.223, 21.036], [2.3, 2.386, 21.079], [9.914, 7.502, 25.19], [1.895, 2.483, 15.047], [0.85, 7.503, 23.665], [6.101, 7.501, 23.67], [3.514, 5.751, 24.766], [3.513, 2.253, 24.769], [4.663, 7.501, 25.194], [7.413, 5.9, 20.9], [3.514, 9.25, 24.768], [7.506, 2.252, 23.187], [7.47, 0.502, 25.14], [4.947, 7.633, 19.588], [8.285, 2.043, 12.829], [3.925, 3.693, 15.254], [5.971, 2.026, 16.241], [7.776, 6.47, 16.724], [10.209, 1.838, 16.768], [9.959, 7.226, 17.996], [3.799, 5.865, 15.178], [1.52, 10.243, 16.817], [1.67, 7.447, 15.36], [10.598, 4.809, 16.705], [6.239, 1.046, 13.366], [6.0, 10.381, 15.393], [5.671, 6.66, 16.313], [3.538, 7.739, 14.063], [2.084, 5.886, 17.122], [10.329, 3.473, 14.95], [8.127, -0.016, 16.125], [8.144, 2.642, 15.064], [3.856, 7.314, 17.739], [1.808, 1.848, 12.834], [10.227, 6.213, 14.051], [1.876, 2.002, 17.309], [2.964, 3.934, 17.15], [10.272, 0.11, 15.384], [8.737, 7.697, 20.931], [8.151, 1.574, 17.703], [9.692, 8.45, 15.498], [10.227, 1.491, 13.676], [8.294, 8.58, 17.247], [3.585, 7.272, 20.974]]}, "run_times": ["melt and quench of 2 cells with the learned potential PET-MAD, 64 runs (174 atoms): 2,222 to 5,512 s each on 4 vCPUs (AMD EPYC, Intel Xeon).", "r²SCAN relaxation, 128 runs (174 atoms): 111 to 937 s each on 16 vCPUs (AMD EPYC, Intel Xeon).", "HSE06 single point, 4 runs (174 atoms): 446 to 554 s each on 16 vCPUs (AMD EPYC)."]}